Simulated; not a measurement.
{"series": "A free film of a compound in the phase polar orthorhombic (Pca2₁) with (010) faces, 6 layers of cations thick, in a 1×2 cell, at its crystal's own lattice, bare", "what_changes": "the compound", "about": "These values are gathered from the members' own records, and the series may have further members that aren't given here. A pair of members is compared in the methods that have both. The methods disagree on it if two put it in opposite orders, each by more than any stated margin, and it's otherwise too close to tell if one is within that margin. Signs are counted likewise. A percentage is null where the mean size is within the margin. Agreement between methods doesn't show that they're right.", "quantities": [{"quantity": "the film's energy over the compound's usual crystal, in meV per cation", "methods_and_checks": ["Single points, in VASP unless another code is named, on r²SCAN+rVV10 structures that the learned potential PET-MAD searched, at 0 K with static nuclei. One-shot HSE06 is HSE06's energy and levels on r²SCAN+rVV10's orbitals, without self-consistency. r²SCAN+rVV10's bare surface energies, as means over Wulff shapes, against 17 measured on oxides, nearly all by calorimetry on powders: 28% off on average (our mark is 25%), and 7 are too large in size; the changes between them are 79% off (mark 50%), and 37 of 49 go the right way. This missed our marks. The measurements disagree too: monoclinic ZrO2 has 3.45 J/m² by its heat of solution (Radha et al., 2009), and 1.93 by that of adsorbing water (Drazin and Castro, 2015). r²SCAN+rVV10's shifts of the outer atoms, against 18 from diffraction on TiO2, Al2O3, MgO and ZnO: 64% off on average (our mark is 40%), and 12 are too large in size; 16 of 18 have the right sign. This missed our marks. A search with twice the effort, from another seed, found a lower form, by over 0.02 J/m², in 0 of 40 bare films that keep their phase. The largest gain was 0.00 J/m², or 0% of their mean surface energy. The records give the forms so found, but a film with no such start may have missed as much."], "members": [{"member": "HfO2", "note": "A film that we count as having left this phase is 0.19 J/m² lower in r²SCAN+rVV10. Any faces with which it leaves its phase are passed over, so its faces needn't be those that it has at other thicknesses. It lies on another cut of the crystal than the one that breaks the fewest bonds, on which it ended higher or left its phase. Like films may lie on either cut, and a difference between them can be mainly due to that. Though it passes our marks, it may lie between the polar and antipolar phases, so its energy and stress aren't counted as its faces' own. It isn't the lowest form, as in the face's smallest cell a film that we count as having left this phase lies 0.33 J/m² lower in r²SCAN+rVV10.", "r²SCAN+rVV10": 652.9, "r²SCAN": 588.8, "PBEsol": 553.6, "LDA": 621.9, "one-shot HSE06": 545.9, "HSE06": 544.8}, {"member": "ZrO2", "note": "A film that we count as having left this phase is 0.17 J/m² lower in r²SCAN+rVV10. Any faces with which it leaves its phase are passed over, so its faces needn't be those that it has at other thicknesses. It lies on another cut of the crystal than the one that breaks the fewest bonds, on which it ended higher or left its phase. Like films may lie on either cut, and a difference between them can be mainly due to that. Though it passes our marks, it may lie between the polar and antipolar phases, so its energy and stress aren't counted as its faces' own. It isn't the lowest form, as in the face's smallest cell a film that we count as having left this phase lies 0.25 J/m² lower in r²SCAN+rVV10.", "r²SCAN+rVV10": 585.0, "r²SCAN": 525.2, "PBEsol": 497.5, "LDA": 565.5, "one-shot HSE06": 494.3, "HSE06": 494.0}, {"member": "Hf0.5Zr0.5O2", "note": "A film that we count as having left this phase is 0.18 J/m² lower in r²SCAN+rVV10. Any faces with which it leaves its phase are passed over, so its faces needn't be those that it has at other thicknesses. It lies on another cut of the crystal than the one that breaks the fewest bonds, on which it ended higher or left its phase. Like films may lie on either cut, and a difference between them can be mainly due to that. Though it passes our marks, it may lie between the polar and antipolar phases, so its energy and stress aren't counted as its faces' own. It isn't the lowest form, as in the face's smallest cell a film that we count as having left this phase lies 0.26 J/m² lower in r²SCAN+rVV10.", "r²SCAN+rVV10": 609.1, "r²SCAN": 547.4, "PBEsol": 517.7, "LDA": 585.9, "one-shot HSE06": 512.3, "HSE06": 511.8}], "agreement": {"margin": 3.0, "all methods": {"on_each_member's_sign": {"agree": 3, "disagree": 0}, "on_each_pair's_order": {"agree": 3, "disagree": 0}}, "r²SCAN against r²SCAN+rVV10": {"on_each_member's_sign": {"agree": 3, "disagree": 0}, "on_each_pair's_order": {"agree": 3, "disagree": 0}, "mean_difference": -61.9, "mean_absolute_difference_as_percent_of_the_mean_size": 10.0, "mean_absolute_difference_in_changes_between_members_as_percent_of_their_mean_size": 6.3}, "PBEsol against r²SCAN+rVV10": {"on_each_member's_sign": {"agree": 3, "disagree": 0}, "on_each_pair's_order": {"agree": 3, "disagree": 0}, "mean_difference": -92.7, "mean_absolute_difference_as_percent_of_the_mean_size": 15.1, "mean_absolute_difference_in_changes_between_members_as_percent_of_their_mean_size": 17.4}, "LDA against r²SCAN+rVV10": {"on_each_member's_sign": {"agree": 3, "disagree": 0}, "on_each_pair's_order": {"agree": 3, "disagree": 0}, "mean_difference": -24.6, "mean_absolute_difference_as_percent_of_the_mean_size": 4.0, "mean_absolute_difference_in_changes_between_members_as_percent_of_their_mean_size": 16.9}, "one-shot HSE06 against r²SCAN+rVV10": {"on_each_member's_sign": {"agree": 3, "disagree": 0}, "on_each_pair's_order": {"agree": 3, "disagree": 0}, "mean_difference": -98.2, "mean_absolute_difference_as_percent_of_the_mean_size": 15.9, "mean_absolute_difference_in_changes_between_members_as_percent_of_their_mean_size": 24.0}, "HSE06 against r²SCAN+rVV10": {"on_each_member's_sign": {"agree": 3, "disagree": 0}, "on_each_pair's_order": {"agree": 3, "disagree": 0}, "mean_difference": -98.8, "mean_absolute_difference_as_percent_of_the_mean_size": 16.0, "mean_absolute_difference_in_changes_between_members_as_percent_of_their_mean_size": 25.2}}}, {"quantity": "the film's gap, in eV", "methods_and_checks": ["Single points, in VASP unless another code is named, on r²SCAN+rVV10 structures that the learned potential PET-MAD searched, at 0 K with static nuclei. One-shot HSE06 is HSE06's energy and levels on r²SCAN+rVV10's orbitals, without self-consistency. The crystals' ionisation energies in HSE06, one-shot or self-consistent, against 9 from photoemission on oxides and GaN: 7% off on average (our mark is 10%), and 3 are too large in size; the changes between them are 71% off (mark 50%), and 24 of 27 go the right way. This missed our marks. A search with twice the effort, from another seed, found a lower form, by over 0.02 J/m², in 0 of 40 bare films that keep their phase. The largest gain was 0.00 J/m², or 0% of their mean surface energy. The records give the forms so found, but a film with no such start may have missed as much. One-shot gaps are wider than self-consistent ones by 10% in TiO2, 32% in CeO2, and within 5% of them in our other compounds that had both."], "members": [{"member": "HfO2", "note": "A film that we count as having left this phase is 0.19 J/m² lower in r²SCAN+rVV10. Any faces with which it leaves its phase are passed over, so its faces needn't be those that it has at other thicknesses. It lies on another cut of the crystal than the one that breaks the fewest bonds, on which it ended higher or left its phase. Like films may lie on either cut, and a difference between them can be mainly due to that. Though it passes our marks, it may lie between the polar and antipolar phases, so its energy and stress aren't counted as its faces' own. It isn't the lowest form, as in the face's smallest cell a film that we count as having left this phase lies 0.33 J/m² lower in r²SCAN+rVV10.", "r²SCAN+rVV10": 4.5, "one-shot HSE06": 5.69, "HSE06": 5.58}, {"member": "ZrO2", "note": "A film that we count as having left this phase is 0.17 J/m² lower in r²SCAN+rVV10. Any faces with which it leaves its phase are passed over, so its faces needn't be those that it has at other thicknesses. It lies on another cut of the crystal than the one that breaks the fewest bonds, on which it ended higher or left its phase. Like films may lie on either cut, and a difference between them can be mainly due to that. Though it passes our marks, it may lie between the polar and antipolar phases, so its energy and stress aren't counted as its faces' own. It isn't the lowest form, as in the face's smallest cell a film that we count as having left this phase lies 0.25 J/m² lower in r²SCAN+rVV10.", "r²SCAN+rVV10": 4.22, "one-shot HSE06": 5.47, "HSE06": 5.35}, {"member": "Hf0.5Zr0.5O2", "note": "A film that we count as having left this phase is 0.18 J/m² lower in r²SCAN+rVV10. Any faces with which it leaves its phase are passed over, so its faces needn't be those that it has at other thicknesses. It lies on another cut of the crystal than the one that breaks the fewest bonds, on which it ended higher or left its phase. Like films may lie on either cut, and a difference between them can be mainly due to that. Though it passes our marks, it may lie between the polar and antipolar phases, so its energy and stress aren't counted as its faces' own. It isn't the lowest form, as in the face's smallest cell a film that we count as having left this phase lies 0.26 J/m² lower in r²SCAN+rVV10.", "r²SCAN+rVV10": 4.29, "one-shot HSE06": 5.57, "HSE06": 5.44}], "agreement": {"margin": 0.05, "all methods": {"on_each_member's_sign": {"agree": 3, "disagree": 0}, "on_each_pair's_order": {"agree": 3, "disagree": 0}}, "one-shot HSE06 against r²SCAN+rVV10": {"on_each_member's_sign": {"agree": 3, "disagree": 0}, "on_each_pair's_order": {"agree": 3, "disagree": 0}, "mean_difference": 1.24, "mean_absolute_difference_as_percent_of_the_mean_size": 28.6, "mean_absolute_difference_in_changes_between_members_as_percent_of_their_mean_size": 32.1}, "HSE06 against r²SCAN+rVV10": {"on_each_member's_sign": {"agree": 3, "disagree": 0}, "on_each_pair's_order": {"agree": 3, "disagree": 0}, "mean_difference": 1.12, "mean_absolute_difference_as_percent_of_the_mean_size": 25.8, "mean_absolute_difference_in_changes_between_members_as_percent_of_their_mean_size": 25.0}}}]}